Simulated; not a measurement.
{"material": "amorphous Ge₀.₇Al₀.₃O₁.₈₅ on GaN", "family": "amorphous insulators on GaN and silicon carbide", "design": {"channel": "GaN", "host": "Ge", "guest": "Al", "share": 0.3, "nitrogen": 0}, "what": "band alignment of amorphous Ge₀.₇Al₀.₃O₁.₈₅ on GaN(0001)", "method": "The line-up is the mean of 10 stacks in r²SCAN, and the insulator's edges are the median of 6 vibrating cells in dielectric-dependent PBE0. All were quenched with the learned potential PET-MAD. The channel's edges are HSE06's, with spin–orbit coupling. The code is our DFT code, but for the channel's lattice and spin–orbit shift and the permittivity, which are VASP's. The interfaces are abrupt, with no interlayer. A stack has a gap if r²SCAN gives it over 0.3 eV at its one k-point. The others are averaged in, and the barriers are unsound if they are the majority. The optical permittivity is from r²SCAN in VASP.", "check_against_measurements": {"summary": "Barriers for holes were compared with 18 photoemission values from three groups, mostly of simple oxides on GaN. A change of insulator within one group's values was 0.63 eV off, against 1.03 eV for predicting no change, but among the metal oxides alone it was hardly better than predicting no change. Barriers for electrons failed the same check (1.6 eV off, no better than no change), and oxynitrides, the interface's own dipole and the other properties are unchecked.", "properties": {"barrier for holes": {"bar": "missed, with an error in a change of 0.63 eV, where 0.5 was allowed and predicting no change gives 1.03", "least_change_taken_as_resolved": "0.65 eV"}}, "failed": {"barrier for electrons": "an error in a change of 1.63 eV, against a bar of 0.50 and 1.60 for predicting no change"}}, "known_limit": "Against 12 measured cases on GaN and SiC, ten of this method's conduction edges were within about 0.8 eV, as often high as low. MgO's was about 3 eV too low, and that of an oxide of Al and Ti 1.5 eV too high. So a change in the barrier for electrons between insulators was no better than predicting none.", "caveats": ["By our own rule, a cell is partly crystallised if its cations' strongest Bragg peak is over half a perfect crystal's. Glassy ones have 0.15 to 0.4 of it, and some lie between.", "The hybrid's gaps of these glasses can miss those of real films by about 2 eV either way. Silica's is 9.9 eV against a measured 8.9 (Afanas'ev and Stesmans, 2000), and MgO's barriers on GaN are 2.3 eV for holes and 0.1 for electrons, against a measured 1.2 and 2.8 (Supardan and colleagues, 2019)."], "percent_of_stacks_with_a_gap": 100.0, "channel_gap_ev": 3.154, "values": {"electron_barrier_ev": 1.619, "hole_barrier_ev": 1.986, "insulator_gap_ev": 6.758, "density_g_cm3": 3.327, "optical_permittivity": 2.524}, "standard_errors_of_sampling": {"electron_barrier_ev": 0.164, "hole_barrier_ev": 0.181, "insulator_gap_ev": 0.194, "density_g_cm3": 0.076, "optical_permittivity": 0.045}, "partly_crystallised_but_counted_with_the_rest": {"stacks": "0 of 10", "cells_of_the_glass": "0 of 6"}, "definitions": "The barrier for holes is the channel's valence edge less the insulator's, and that for electrons is the insulator's conduction edge less the channel's. By our own rule, the glass's valence edge passes over one filled level for every 20 anions, which in oxides usually puts it 0.2 to 0.7 eV under the highest, and with nitrogen can put it further. Its conduction edge passes over up to as many empty levels that are spread over fewer than ten atoms.", "run_times": ["r²SCAN and HSE06 on the channel's crystal in our DFT code (4 atoms): 11 s on 16 vCPUs (Intel Xeon).", "melt, quench and vibrations of the glass with PET-MAD, 6 runs (114 atoms): 1,152 to 2,386 s each on 4 vCPUs (AMD EPYC, Intel Xeon).", "r²SCAN relaxation of the glass in our DFT code, 6 runs (114 atoms): 178 to 1,010 s each on 16 vCPUs (Intel Xeon).", "levels of the glass in our DFT code, once with HSE06 and twice with dielectric-dependent PBE0, 6 runs (114 atoms): 486 to 1,150 s each on 16 vCPUs (AMD EPYC, Intel Xeon).", "melt and quench of the insulator on the channel with PET-MAD, 10 runs (291 atoms): 1,001 to 6,511 s each on 16 vCPUs (AMD EPYC, Intel Xeon).", "r²SCAN relaxation of the stack in our DFT code, 10 runs (381 atoms): 354 to 952 s each on 16 vCPUs (AMD EPYC, Intel Xeon)."]}